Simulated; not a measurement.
{"formula": "AgMnPuO6", "space_group": "P-31c", "property": "orbital make-up of the electronic states", "method": {"name": "r²SCAN+U (U = 1.7 eV on Mn and 1 eV on Pu), with Löwdin's projections of the states", "program": "dft", "known_error": "We haven't tested it with a U on an f shell, and without a U another choice of orbitals often changes a share by 10 to 60% of itself, and typically moves a centre by 0.1 eV, or by 0.3 for an early metal's d and 0.7 for a metal's p."}, "notes": ["The DFT code projects the states on free atoms' orbitals, made orthogonal by Löwdin's method, and our own script averages over energy, so counts and shares are approximate.", "A shell's centre is the mean energy of the middle 80% of its filled states, over all its element's atoms, and its marks are the means around their 10% and 90% points. Its count includes its share of the bonds, so a formally empty shell has one too.", "What a shell has below the lowest energy that is counted, as in the 2s bands of N, O and F, is left out, so its count can be short.", "Energies are from the valence-band top, and states are counted down to −12 eV. A shell may have gaps between its marks, so its centre is a mean and needn't be a level. Weight in a distant band can pull a mark far out, and the centre too.", "The U lowers the filled states of the shell that it acts on and raises the empty ones, so these figures depend on its size.", "In reality the 5f states of Pu are much changed by spin–orbit coupling and by correlation, which are left out, so their figures are only a rough guide.", "The shares of the highest filled and the lowest empty state are means over any states that are degenerate with them. Those within 0.3 eV can differ, since a flatter band nearby can outweigh that state.", "The rest of the states lies in shells that aren't named, such as most elements' outer s, or in no orbital, as between the atoms. Most metals' empty p shells aren't projected on, so their neighbours' counts and shares take in part of that weight.", "The d shell of Pu is wide enough to take in part of the neighbours' states, so its weight in the filled states can be too high.", "The remaining notes are on the crystal's structure and ground state.", "The ground state's two gaps alone don't show whether spin–orbit coupling has inverted the bands.", "In our tests on oxides, the gap in r²SCAN with a U missed measured ones by 0.5 eV on average, and was about as often too wide as too narrow.", "With spin–orbit coupling a gap in r²SCAN+U is usually too narrow, unless the bands are inverted, so it needn't be nearer the real one than the gap without.", "r²SCAN+U can choose the wrong magnetic order, or give one to a crystal that really has none."], "caution": "The crystal's structure or ground state is in some doubt; see the notes after the results.", "values": {"filled_shells": {"Ag 4d": {"electrons_per_atom": 9.7, "centre_eV": -1.99, "lower_mark_eV": -4.1, "upper_mark_eV": -0.6}, "Mn 3d": {"electrons_per_atom": 4.8, "centre_eV": -4.82, "lower_mark_eV": -6.4, "upper_mark_eV": -2.0}, "Pu 6d": {"electrons_per_atom": 1.5, "centre_eV": -4.98, "lower_mark_eV": -6.3, "upper_mark_eV": -2.6}, "Pu 5f": {"electrons_per_atom": 4.7, "centre_eV": -3.04, "lower_mark_eV": -4.9, "upper_mark_eV": -1.4}, "O 2p": {"electrons_per_atom": 4.6, "centre_eV": -3.83, "lower_mark_eV": -5.9, "upper_mark_eV": -1.7}}, "shares_within_0.3_eV_of_the_valence_band_top_percent": {"Ag 4d": 41, "O 2p": 38, "Pu 5f": 9, "Mn 3d": 7, "Pu 6d": 1, "the rest": 4}, "shares_within_0.3_eV_of_the_conduction_band_bottom_percent": {"Pu 5f": 69, "O 2p": 20, "Mn 3d": 6, "Ag 4d": 2, "the rest": 3}, "shares_of_the_highest_filled_state_percent": {"O 2p": 44, "Ag 4d": 44, "Mn 3d": 7, "Pu 5f": 1, "Pu 6d": 1, "the rest": 4}, "shares_of_the_lowest_empty_state_percent": {"Pu 5f": 68, "O 2p": 17, "Mn 3d": 9, "Ag 4d": 1, "Pu 6d": 1, "the rest": 4}, "other_spins_edge_below_the_valence_band_top_eV": 0.45, "other_spins_edge_above_the_conduction_band_bottom_eV": 0.55, "top_and_bottom_have_opposite_spins": false}, "structure": {"cell": {"a": 5.213, "c": 9.813}, "sites": [["Ag", "2b", 0, 0, 0], ["Mn", "2c", "1/3", "2/3", 0.25], ["Pu", "2d", "2/3", "1/3", 0.25], ["O", "12i", 0.0157, 0.3716, 0.144]], "relaxed_in": "r²SCAN+U (U = 1.7 eV on Mn and 1 eV on Pu)", "starting_structure": "a calculated one from the Alexandria database"}, "ground_state": {"method": "r²SCAN+U", "program": "dft", "energy_above_hull_meV_per_atom": 166, "magnetic_order": "ferromagnetic"}, "notes_on_the_results": {"notes": ["The remaining notes are on the crystal's structure and ground state.", "The ground state's moments on plutonium are the spins alone, without the orbital moments that spin–orbit coupling brings. The real moments on plutonium, and their order, may be quite different, or they may vanish.", "The electrons with a U may settle in several states, and this is the lowest that a search found in this cell."]}, "run_times": {"this_property": ["r²SCAN+U single point with density of states (18 atoms, 147 k-points, 864-point k-mesh for the density of states, spin-polarised): 81 s on 16 vCPUs (Intel Xeon)."]}}